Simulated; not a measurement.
{"formula": "Ba4Cu3Ge20", "space_group": "Pm-3n", "property": "sound speeds, the Debye temperature, and rough estimates of the thermal conductivity", "method": {"name": "Christoffel's equation for sound, starting from the crystal as relaxed in r²SCAN", "program": "VASP 6.6.1", "in_general": "The elastic constants, from strained cells in the ground state's own method, give the speeds and the Debye temperature. Cahill's model gives the conductivity of a glass, and Slack's formula a rough one for the crystal, with no scattering calculated and the anharmonicity guessed from Poisson's ratio. In our test on 51 measured crystals, with r²SCAN's elastic constants, Slack's was typically off by a factor of 2.6, either way. The ground state's own program gives the stresses. Our own scripts fit the elastic constants to them, and apply the published formulas."}, "structure": {"cell": {"a": 10.688}, "sites": [["Ba", "2a", 0, 0, 0], ["Ba", "6c", 0.25, 0, 0.5], ["Cu", "6d", 0.25, 0.5, 0], ["Ge", "16i", 0.1832, 0.1832, 0.1832], ["Ge", "24k", 0, 0.1194, 0.3164]], "relaxed_in": "r²SCAN", "starting_structure": "a measured one from the Crystallography Open Database"}, "values": {"longitudinal_sound_speed_of_a_polycrystal_in_km/s": null, "shear_sound_speed_of_a_polycrystal_in_km/s": null, "Debye_mean_of_the_sound_speeds_in_km/s": null, "highest_sound_speed_in_any_direction_in_km/s": null, "lowest_sound_speed_in_any_direction_in_km/s": null, "acoustic_impedance_of_a_polycrystal_in_MRayl": null, "Debye_temperature_from_the_elastic_constants_in_K": null, "least_lattice_thermal_conductivity_at_300_K_by_Cahill's_model_in_W/(m_K)": null, "lattice_thermal_conductivity_at_300_K_by_Slack's_formula_in_W/(m_K)": null}, "notes_on_the_results": {"notes": ["Sound, from the elastic constants by VASP's r²SCAN: not settled, since a strained cell's calculation failed."]}, "run_times": {"this_calculation": ["The learned potential PET-OMat, finite-difference Hessian to precondition DFT's relaxation (54 atoms): 14 s on 4 vCPUs (AMD EPYC).", "VASP, r²SCAN relaxation in a fixed cell for the elastic constants, unfinished (54 atoms, 6×6×6 k-mesh): 10 h on 32 vCPUs (AMD EPYC).", "Together these used 320 vCPU-hours."]}}